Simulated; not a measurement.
{"formula": "CuFe2S3", "space_group": "Pnma", "property": "relaxed structure and ground state", "method": {"name": "AM05", "program": "VASP 6.6.1", "in_general": "The crystal is relaxed with density functional theory in VASP, a plane-wave PAW code, using AM05, a GGA functional, with spin. DFT starts from a learned potential's guess (PET-MAD or PET-OMat) where that lies near the starting structure, and from the starting structure too where the guess goes far. A few collinear magnetic orders are tried wherever a moment survives, and the relaxation keeps the starting symmetry unless such an order lowers it. All this is at 0 K, for perfectly ordered crystals, without zero-point energy, spin–orbit coupling, a Hubbard U or long-range dispersion forces. VASP gives the energies, forces and stresses, and our own optimiser moves the atoms and the cell, with the stress corrected for the finite cutoff.", "caveats": ["The ground state's runs didn't search the filling of the open d or f shell, so a state of lower energy, perhaps with a gap, may have been missed."]}, "structure": {"cell": {"a": 5.885, "b": 9.638, "c": 6.287}, "sites": [["Cu", "4c", 0.251, 0.25, 0.0597], ["Fe", "8d", 0.1368, 0.099, 0.5463], ["S", "4c", 0.3611, 0.25, 0.4019], ["S", "8d", 0.1997, 0.5698, 0.3391]], "relaxed_in": "AM05", "starting_structure": "a measured one from the Crystallography Open Database", "before_relaxation": {"space_group": "Pnma", "cell": {"a": 6.22, "b": 11.1, "c": 6.46}, "sites": [["Cu", "4c", 0.1227, 0.25, 0.0836], ["Fe", "8d", 0.1366, 0.0871, 0.5852], ["S", "4c", 0.2577, 0.25, 0.4143], ["S", "8d", 0.233, 0.5846, 0.4116]]}}, "values": {"volume_Å3_per_atom": 14.86, "density_g_per_cm3": 5.06, "band_gap_eV": 0.0, "magnetic_order": "antiferromagnetic", "net_spin_moment_μB_per_formula_unit": 0.0, "largest_atomic_spin_moment_μB": 0.94}, "measured": ["The calculation began from the structure of COD 9001495 (McCammon et al., American Mineralogist 77, 937, 1992)."], "notes_on_the_results": {"notes": ["Relaxed CuFe₂S₃: space group Pnma, 24 atoms in the primitive cell, 14.86 Å³ per atom, 5.06 g/cm³", "Neighbours: Cu has 4 S (2 at 2.24, 1 at 2.25 and 1 at 2.31 Å) and 2 Fe at 2.78 Å [CuS₄, with angles of 101, 102 and 124°]. Fe has 4 S at 2.10 to 2.16 Å, 2 Fe at 2.56 and 2.91 Å and 1 Cu at 2.78 Å [FeS₄, with angles of 96 to 143°]. S1 has 2 Fe at 2.16 Å and 2 Cu at 2.25 and 2.31 Å. S2 has 3 Fe (1 at 2.10, 1 at 2.12 and 1 at 2.13 Å) and 1 Cu at 2.24 Å. The shortest Cu–Cu distance is 3.79 Å.", "DFT ends in this structure from a learned potential's guess, which lay near the starting structure.", "Elemental S couldn't be calculated in AM05, so there is no formation energy.", "Magnetism: antiferromagnetic, with no net moment. Spins are parallel out to 2.56 Å, and opposed in all of the Fe–Fe pairs at 2.91 Å and in all at 3.91 Å. The moments within atomic spheres, whose radii are about 0.4 of each atom's shortest bond and so grow with it, are Fe ±0.94 μB. DFT often gives a metal weak moments that the real one lacks, so these may not be real.", "This is the lowest state found from 36 collinear starts. On the structure relaxed from parallel spins, rougher runs with fewer k-points give the states these energies in meV per Fe, by the share of Fe–Fe pairs that are opposed: this order (all at 2.91 Å and all at 3.88 Å), −3.7; none at 2.91 Å and all at 3.88 Å (0.5 μB on Fe), −1.6; none at 2.91 Å and all at 3.88 Å (0.4 μB on Fe), −1.6; none at 2.91 Å and all at 3.88 Å (0.2 to 0.6 μB on Fe), −1.5; no moments, 0. With each relaxed and with the full k-points, this state lies 6.7 meV per Fe below the state without moments. The list leaves out further states, from −1.5 up.", "Band gap (AM05): none, so it is a metal. The density of states at the Fermi level, averaged over about 0.1 eV, is 0.67 per eV per atom."]}, "run_times": {"this_calculation": ["VASP, AM05 single point, 42 runs: from 2.4 min (24 atoms, 72 k-points, light settings) to 41 min (48 atoms, 36 k-points, spin-polarised, light settings) on 32 vCPUs, summing to 7.1 h.", "The learned potential PET-OMat, finite-difference Hessian to precondition DFT's relaxation, 11 runs (24 atoms): 8 to 14 s each on 4 vCPUs, summing to 2.2 min.", "VASP, AM05 relaxation, 11 runs (24 atoms): from 8.0 min (75 k-points, 3 steps) to 2.3 h (75 k-points, spin-polarised, 19 steps) on 32 vCPUs, summing to 8.2 h.", "VASP, AM05 single point with band energies (24 atoms, 150 k-points, bands at 92 k-points, spin-polarised): 48 min on 32 vCPUs (Intel Xeon).", "Together these used 515 vCPU-hours."]}}